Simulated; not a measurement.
{"formula": "YAlO3", "space_group": "Pnma", "property": "the thermal expansion, the Grüneisen parameter, and the volume and bulk modulus when warm", "method": {"name": "quasi-harmonic phonons, starting from the crystal as relaxed in r²SCAN", "program": "The DFT code; the learned potential PET-OMAD; the learned potential PET-MAD; the learned potential PET-OMat", "settings": {"functional": "r2SCAN", "axes": false}, "run_in": "r²SCAN", "by_quantity": ["bulk modulus: r²SCAN, Reuss's bound at 300 K", "Grüneisen parameter: r²SCAN, quasi-harmonic to first order, at 300 K", "heat capacity: r²SCAN, quasi-harmonic to first order, at constant pressure, with the electrons' part, if any, at 300 K", "linear thermal expansion: r²SCAN, quasi-harmonic to first order, at 300 K; a mean over directions", "mean linear thermal expansion: r²SCAN, quasi-harmonic to first order; a mean over directions"], "in_general": "Phonons at a few wavevectors are calculated with the crystal pulled and pushed, after relaxing it in the chosen functional. Grüneisen's relation gives the expansion, at the volume of 0 K. Further anharmonicity and magnetic disorder are left out. For 50 simple crystals at 300 K, PBEsol and r²SCAN were typically 5–10% off measurement, and one time in ten a quarter off (Adachi, 2009; Corruccini and Gniewek, 1961; others). The DFT code gives the forces and stresses. Our own scripts take the compliance and the phonons by finite differences, and sum over the modes. Learned potentials, on structures that they relaxed, usually guide the choice of wavevectors and swelling.", "caveats": ["Learned potentials only chose its wavevectors and screened its stability.", "This first-order formula was chosen here over the full quasi-harmonic one because it matched measured expansions better, and this crystal may have been among those compared."]}, "caution": "Some of these results are doubtful; see the notes after them.", "values": {"mean_linear_thermal_expansion_at_300_K_by_r²SCAN_in_10⁻⁶/K": 6.9, "mean_linear_thermal_expansion_from_300_to_1000_K_by_r²SCAN_in_10⁻⁶/K": 8.7, "mean_Grüneisen_parameter_at_300_K_by_r²SCAN": 1.44, "thermal_pressure_coefficient_at_300_K_by_r²SCAN_in_MPa/K": 4.23, "Reuss_bulk_modulus_at_300_K_by_r²SCAN_in_GPa": "201.0 (and 208.7 at 0 K without vibrations)", "heat_capacity_at_constant_pressure_at_300_K_by_r²SCAN_in_J/(K·mol_of_atoms)": 18.3, "volume_at_300_K_with_vibrations_by_r²SCAN_in_Å³_per_atom": "10.29 (and 10.18 without them)", "mean_linear_thermal_expansion_at_300_K_in_the_full_quasi-harmonic_approximation_by_r²SCAN_in_10⁻⁶/K": 7.1, "share_of_the_positive_part_of_the_expansion_at_300_K_that_modes_with_a_negative_Grüneisen_parameter_cancel_by_r²SCAN_in_%": 0}, "structure": {"cell": {"a": 5.326, "b": 7.378, "c": 5.18}, "sites": [["Y", "4c", 0.0528, 0.25, 0.4879], ["Al", "4a", 0, 0, 0], ["O", "4c", 0.4783, 0.25, 0.584], ["O", "8d", 0.2066, 0.5443, 0.7063]], "relaxed_in": "r²SCAN", "starting_structure": "a calculated one from the Materials Project"}, "notes_on_the_results": {"notes": ["Thermal expansion, quasi-harmonic to first order, in the DFT code with r²SCAN. The phonons are frozen waves at one special wavevector, in a supercell of 40 atoms, with the crystal pulled and pushed by up to 0.8%. The wavevectors were chosen by the learned potentials PET-OMAD and PET-MAD, which give 7.6 and 7.4 × 10⁻⁶/K for the mean coefficient, on structures that the potentials relaxed and DFT didn't. In our tests such a set typically missed a denser one's mean coefficient by 1%, and one time in ten by 4%.", "At 300 K the mean linear coefficient is 6.9 × 10⁻⁶/K. The mean coefficient is 2.0 at 100 K, 5.1 at 200 K, 7.9 at 400 K, 8.5 at 500 K, 9.0 at 700 K, 9.3 at 1000 K and 9.4 at 1300 K, and averages 8.7 from 300 to 1000 K. The modes and the stiffness are kept as at 0 K, so a real crystal's coefficient usually rises further when hot.", "At 300 K the coefficient is the mean Grüneisen parameter, 1.44, times the heat capacity, 2.93 J/(K cm³), over three times the bulk modulus, 203.1 GPa by Reuss's bound, all at the volume that zero-point motion gives at 0 K. The first two multiply to the thermal pressure coefficient, by which the pressure rises at fixed volume: 4.23 MPa/K. The full quasi-harmonic approximation, which lets the crystal soften as it swells and here, as a simplification, takes each frequency as a straight line in the strain, gives 7.1 × 10⁻⁶/K, and in insulators tends to overshoot.", "The lowest third of the modes, at 201 cm⁻¹ on average and with 55% of their kinetic energy on Y, have a Grüneisen parameter of 1.37, and add 2.8 × 10⁻⁶/K to the mean coefficient. For the middle third (410 cm⁻¹, 61% on O) those are 1.49 and 2.4, and for the highest (596 cm⁻¹, 84% on O) 1.50 and 1.8. In our test, a finer set of wavevectors typically moved such a parameter by under 0.1, but by up to 0.4, and a frequency by up to 6%. No mode at these wavevectors has a negative Grüneisen parameter.", "Zero-point motion changes the static crystal's volume by +0.84%, and warming to 300 K by a further +0.31%, which makes 10.29 Å³ per atom. That takes the bulk modulus from the static crystal's 208.7 GPa to 201.0. The heat capacity at 300 K is 18.1 J/(K·mol of atoms) at constant volume, and 18.3 at constant pressure.", "The calculated modes' frequencies follow, in cm⁻¹ at the volume of 0 K, with each one's Grüneisen parameter under an even pressure in brackets. At q = (1/2, 0, 0): 2 × 118 (1.73), 2 × 132 (1.29), 2 × 143 (0.98), 2 × 170 (0.35), 2 × 170 (2.12), 2 × 177 (1.67), 2 × 239 (1.73), 2 × 271 (1.67), 2 × 290 (1.12), 2 × 302 (1.00), 2 × 322 (1.41), 2 × 350 (1.19), 2 × 365 (1.76), 2 × 376 (1.47), 2 × 383 (1.64), 2 × 444 (1.76), 2 × 451 (1.36), 2 × 454 (1.34), 2 × 471 (0.94), 2 × 483 (2.10), 2 × 492 (1.59), 2 × 497 (1.30), 2 × 536 (1.33), 2 × 545 (2.32), 2 × 584 (1.50), 2 × 615 (0.82), 2 × 622 (0.90), 2 × 628 (2.09), 2 × 719 (1.46), 2 × 720 (1.61). Here q is in the reciprocal axes of the conventional cell.", "In DFT the crystal is stable at the wavevectors that were calculated, near the volume that zero-point motion gives it, and hasn't been tested elsewhere. It is stable throughout the zone in the learned potentials PET-OMAD, PET-MAD and PET-OMat, on structures that the potentials relaxed and DFT didn't. Left out are defects, melting and other changes of phase, and any anharmonicity beyond the modes' shift with strain."], "on_the_method": {"caveats": ["The wavevectors were chosen by the learned potentials PET-OMAD and PET-MAD, which give 7.6 and 7.4 × 10⁻⁶/K for the mean coefficient, on structures that the potentials relaxed and DFT didn't. In our tests such a set typically missed a denser one's mean coefficient by 1%, and one time in ten by 4%.", "For the middle third (410 cm⁻¹, 61% on O) those are 1.49 and 2.4, and for the highest (596 cm⁻¹, 84% on O) 1.50 and 1.8. In our test, a finer set of wavevectors typically moved such a parameter by under 0.1, but by up to 0.4, and a frequency by up to 6%."]}}, "run_times": {"this_calculation": ["The learned potential PET-OMAD, relaxation, and quasi-harmonic phonons in supercells (20-atom unit cell): 1.9 min on 4 vCPUs (AMD EPYC).", "The learned potential PET-MAD, relaxation, and quasi-harmonic phonons in supercells (20-atom unit cell): 2.8 min on 4 vCPUs (AMD EPYC).", "The learned potential PET-OMat, relaxation, and quasi-harmonic phonons in supercells (20-atom unit cell): 1.9 min on 4 vCPUs (AMD EPYC).", "r²SCAN single point, 24 runs (20 atoms, 120 k-points): 7 to 14 s each on 4 vCPUs, summing to 4.3 min.", "r²SCAN single point, 18 runs (40 atoms, 24 k-points): 10 to 28 s each on 16 vCPUs, summing to 4.0 min.", "Together these used 1.8 vCPU-hours."]}}